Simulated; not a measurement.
{"formula": "Li5Ni3Co2O10", "space_group": "P-1", "property": "relaxed structure and formation energy", "method": {"name": "r²SCAN+U (U = 2.4 eV on Ni and 2.3 eV on Co)", "program": "dft", "known_error": "On oxides and halides with a U in our tests, it missed measured formation enthalpies by 0.03 eV per atom and volumes by 1% on average. Its competing phases and elements may have used any of our builds. Put on one zero, their energies agreed within 0.13 meV per atom in nine of ten, but about one magnetic run in fifty ended in another state."}, "notes": ["The hull is built from a list of measured and predicted phases of these elements, in the same method. Most of those were relaxed by a learned potential and then loosely by DFT, which in a few left the potential's cell as it was.", "The energies of the metals with a U, and of O₂, F₂ and Cl₂, each have a shift that is fitted to measured formation enthalpies.", "A label such as Li1 counts that element's sites, in the structure's order.", "The formation energy is relative to bcc Li, Ni's fitted energy, Co's fitted energy and O₂'s fitted energy.", "Its gap is called direct or indirect in the zone of the magnetic cell, which is twice as large as the crystal's primitive cell and folds its bands.", "In our tests on oxides, the gap in r²SCAN with a U missed measured ones by 0.5 eV on average, and was about as often too wide as too narrow.", "r²SCAN+U can choose the wrong magnetic order, or give one to a crystal that really has none."], "caution": "Some of these results are doubtful; see the notes after them.", "values": {"formation_energy_eV_per_atom": -1.544, "energy_above_hull_meV_per_atom": 43, "band_gap_eV": 0.56, "gap_is_direct": false, "least_direct_gap_eV": 0.6, "density_g_per_cm3": 4.87, "volume_Å3_per_atom": 8.33, "magnetic_order": "antiferromagnetic", "kind_of_order_is_decided_in_this_method": true, "net_moment_μB_per_formula_unit": 0.0, "dimensions_of_bonding": 3, "is_polar": false, "nearest_neighbours_Å": {"Co–O": 1.83, "Ni–O": 1.92, "Li–O": 1.99}, "neighbours": {"Li1, Li2 and Li3": "6 O at 1.99 to 2.27 Å [LiO₆ octahedron, uneven bonds, angles 81 to 100°]", "Ni1 and Ni2": "6 O at 1.92 to 2.18 Å [NiO₆ octahedron, uneven bonds, angles 82 to 96°]", "Co": "6 O at 1.83 to 1.93 Å [CoO₆ octahedron, angles 84 to 93°]", "O1": "1 Co at 1.83 Å, 4 Li at 1.99 to 2.14 Å and 1 Ni at 2.00 Å", "O2 and O5": "1 Co at 1.93 Å, 3 Ni at 1.95 to 2.18 Å and 2 Li at 2.02 to 2.27 Å", "O3": "1 Co at 1.91 Å, 2 Ni at 1.92 and 2.03 Å and 3 Li (1 at 2.04, 1 at 2.15 and 1 at 2.17 Å)", "O4": "2 Co at 1.85 and 1.90 Å and 4 Li at 2.02 to 2.18 Å"}, "shortest_distances_of_other_pairs_Å": {"Li–Li": 2.72, "Co–Co": 2.77, "Li–Co": 2.81, "Li–Ni": 2.84, "Ni–Ni": 2.85, "Ni–Co": 2.86}, "lowest_mixture_of_other_formulas": [{"formula": "Li2NiO3", "space_group": "C2/m", "share_of_atoms": 0.45, "formation_energy_eV_per_atom": -1.604, "structure_is_from": "the Materials Project"}, {"formula": "LiCoO2", "space_group": "R-3m", "share_of_atoms": 0.4, "formation_energy_eV_per_atom": -1.699, "structure_is_from": "the Materials Project"}, {"formula": "NiO", "space_group": "Fm-3m", "share_of_atoms": 0.15, "formation_energy_eV_per_atom": -1.234, "structure_is_from": "the Materials Project"}], "energy_above_that_mixture_meV_per_atom": 43}, "structure": {"cell": {"a": 4.974, "b": 4.981, "c": 7.533, "alpha": 109.06, "beta": 101.3, "gamma": 100.72}, "sites": [["Li", "1a", 0, 0, 0], ["Li", "2i", 0.1135, 0.2137, 0.7151], ["Li", "2i", 0.2892, 0.5958, 0.0948], ["Ni", "1f", 0.5, 0, 0.5], ["Ni", "2i", 0.1939, 0.3941, 0.3966], ["Co", "2i", 0.3999, 0.8077, 0.8062], ["O", "2i", 0.0752, 0.6167, 0.8426], ["O", "2i", 0.1763, 0.8098, 0.566], ["O", "2i", 0.284, 0.0098, 0.2621], ["O", "2i", 0.3696, 0.1727, 0.9551], ["O", "2i", 0.4489, 0.4317, 0.6578]], "relaxed_in": "r²SCAN+U (U = 2.4 eV on Ni and 2.3 eV on Co)", "before_relaxation": {"source": "a calculated one from the Materials Project", "space_group": "P1", "cell": {"a": 5.029, "b": 5.066, "c": 7.581, "alpha": 71.05, "beta": 71.6, "gamma": 80.66}, "sites": [["Li", "1a", 0, 0, 0], ["Li", "1a", 0.0001, 0.408, 0.1985], ["Li", "1a", 0.0055, 0.2228, 0.5806], ["Li", "1a", 0.0101, 0.8261, 0.3868], ["Li", "1a", 0.5026, 0.1153, 0.2938], ["Ni", "1a", 0.005, 0.6184, 0.7919], ["Ni", "1a", 0.5038, 0.3119, 0.8926], ["Ni", "1a", 0.5053, 0.9202, 0.6876], ["Co", "1a", 0.4994, 0.7184, 0.0963], ["Co", "1a", 0.5055, 0.5133, 0.4854], ["O", "1a", 0.2677, 0.8337, 0.5423], ["O", "1a", 0.2691, 0.6643, 0.9522], ["O", "1a", 0.2785, 0.2846, 0.7337], ["O", "1a", 0.2817, 0.4868, 0.339], ["O", "1a", 0.2835, 0.0478, 0.1235], ["O", "1a", 0.7211, 0.7419, 0.2445], ["O", "1a", 0.7249, 0.3911, 0.0333], ["O", "1a", 0.7279, 0.5526, 0.6452], ["O", "1a", 0.7348, 0.1951, 0.4463], ["O", "1a", 0.7405, 0.944, 0.8604]]}}, "notes_on_the_results": {"notes": ["DFT reaches this structure both by itself and after a learned potential has taken the relaxation's first steps. No distortion of lower symmetry was looked for, except any that an order of spins or orbitals brings, so the crystal may be unstable against one.", "The crystal's relaxation began in space group P1 with 20 atoms in the primitive cell, and ended within 0.03 Å of the higher symmetry of space group P-1.", "Through its 6 O, Li1 shares edges with 6 Li, 2 Ni and 4 Co, and corners with 4 Li (Li–O–Li 170°) and 2 Ni. Through its 6 O, Li2 shares edges with 5 Li, 5 Ni and 2 Co, and corners with 1 Li (Li–O–Li 170°), 2 Ni and 3 Co. Through its 6 O, Li3 shares edges with 7 Li, 2 Ni and 3 Co, and corners with 1 Li (Li–O–Li 170°), 3 Ni and 2 Co. Through its 6 O, Ni1 shares edges with 6 Li, 4 Ni and 2 Co, and corners with 2 Li, 2 Ni (Ni–O–Ni 173°) and 2 Co. Through its 6 O, Ni2 shares edges with 5 Li, 4 Ni and 3 Co, and corners with 5 Li and 1 Ni (Ni–O–Ni 173°). Through its 6 O, Co shares edges with 7 Li, 4 Ni and 1 Co, and corners with 5 Li and 1 Ni.", "Another structure of this formula, one from the Materials Project in space group P2/m, lies 32 meV per atom below the crystal. That structure has a formation energy of −1.575 eV per atom and 8.2 Å³ per atom, and is listed with 40 atoms in its primitive cell. On its own mesh of k-points, that structure's gap is 0.3 eV in r²SCAN+U (a full calculation may find another magnetic order, and a gap that differs by about 1 eV).", "Occupations of the d shells' natural orbitals, out of 1 for each spin, with U = 2.3 eV on Co and 2.4 eV on Ni: Ni1, majority 1.00 × 3, 0.98, 0.79 and minority 1.00 × 2, 0.99, 0.27, 0.16; Ni2, majority 1.00 × 3, 0.99, 0.95 and minority 0.99 × 3, 0.18, 0.17; Co, majority 1.00 × 3, 0.57, 0.52 and minority 1.00, 0.99, 0.48, 0.33, 0.22.", "The electrons with a U may settle in several states, and this is the lowest that a search found in this cell."]}, "run_times": {"relaxation_and_ground_state": ["The learned potential PET-OMat, first guess at the structure, which DFT may not use (20 atoms): 11 s on 4 vCPUs (AMD EPYC).", "r²SCAN+U single point, 69 runs: from 9 s (20 atoms, 120 k-points, light settings) to 3.3 min (20 atoms, 160 k-points, spin-polarised, light settings) on 16 vCPUs, summing to 58 min.", "r²SCAN+U search for the lowest filling of the orbitals, 3 runs (20 atoms, 18 k-points, spin-polarised, light settings): 5.0 to 16 min each on 4 vCPUs (Intel Xeon), summing to 28 min.", "r²SCAN+U search for the lowest filling of the orbitals (40 atoms, 12 k-points, spin-polarised, light settings): 34 s on 16 vCPUs (Intel Xeon).", "r²SCAN+U single point, 4 runs (20 atoms, 72 k-points, spin-polarised): 86 s to 3.6 min each on 16 vCPUs (Intel Xeon), summing to 8.2 min.", "r²SCAN+U relaxation, 9 runs: from 14 s (20 atoms, 280 k-points, 4 steps) to 3.7 min (20 atoms, 120 k-points, spin-polarised, 21 steps) on 16 vCPUs, summing to 16 min.", "r²SCAN+U single point with band energies, 3 runs (40 atoms, 140 k-points, spin-polarised): from 67 s (bands at 15 k-points) to 4.0 min (bands at 261 k-points) on 16 vCPUs (Intel Xeon), summing to 7.8 min.", "Together these used 26 vCPU-hours."]}}